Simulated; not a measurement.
{"series": "Nb in place of the oxide's cation, in a stack of monoclinic HfO₂(010) between Mo(110) electrodes with 5.6 more O per nm², by its depth", "what_changes": "its depth", "about": "These values are gathered from the members' own records, and the series may have further members that aren't given here. A pair of members is compared in the methods that have both. The methods disagree on it if two put it in opposite orders, each by more than any stated margin, and it's otherwise too close to tell if one is within that margin. Signs are counted likewise. A percentage is null where the mean size is within the margin. Agreement between methods doesn't show that they're right.", "quantities": [{"quantity": "the formation energy at the electrode's Fermi level, with atoms from their elements, in eV", "methods_and_checks": ["Plane-wave PAW DFT, with waves that fade out about a cutoff of 510 eV and end at 561, a shifted 2×2×1 k-mesh and 0.2 eV of Gaussian smearing, extrapolated to none. The meta-GGA r²SCAN relaxed all the atoms, and so did the screened hybrid HSE06 for a defect that was put over 3.5 Å into the oxide. The other values, with the meta-GGA LAK's and the GGA PBEsol's, are single points on r²SCAN's structures. Each functional's last run had a search for lower electronic states, and a free spin unless a note says otherwise. A hybrid gives the oxide the widest gap of these, and is the least suited to the metal. Against 10 measured barriers for electrons, in stacks with stoichiometric interfaces, HSE06 was 1.34 eV off on average (42% of their size), mostly too low. That failed our check, as it did no better between like cases than predicting no change. Against 8 measured barriers for electrons, in stacks with oxidised interfaces, HSE06 was 0.80 eV off on average (25% of their size), mostly too low. That failed our check, as it did no better between like cases than predicting no change. A defect's shift of the barrier had the measured sign in 9 of 9 cases in HSE06, as a median over sites, though 7 of those medians were under 0.1 eV. No formation energy or size of a shift was checked. The cell is neutral, so any charge on the defect comes from the electrodes, whose Fermi level sets it. Every value is for this cell's 9.4 × 10¹³ defects per cm², with no correction to a lone defect. Inside the oxide that density favours smaller charges, lowers a positive defect's levels and raises a negative one's. No value has vibrations or temperature."], "members": [{"member": "3.2 Å from the electrode's outer plane at interface 1, in the monoclinic HfO₂, where Hf91 had seven O", "HSE06": 2.89, "LAK": 2.7, "r²SCAN": 2.88, "PBEsol": 2.72}, {"member": "10.5 Å from the electrode's outer plane at interface 2, in the monoclinic HfO₂, where Hf161 had seven O", "note": "Its charge state is 0 in HSE06.", "HSE06": 3.32, "LAK": 3.22, "r²SCAN": 3.47}], "agreement": {"margin": 0.05, "all methods": {"on_each_member's_sign": {"agree": 2, "disagree": 0}, "on_each_pair's_order": {"agree": 1, "disagree": 0}}, "LAK against HSE06": {"on_each_member's_sign": {"agree": 2, "disagree": 0}, "on_each_pair's_order": {"agree": 1, "disagree": 0}, "mean_difference": -0.145, "mean_absolute_difference_as_percent_of_the_mean_size": 4.7, "mean_absolute_difference_in_changes_between_members_as_percent_of_their_mean_size": 20.9}, "r²SCAN against HSE06": {"on_each_member's_sign": {"agree": 2, "disagree": 0}, "on_each_pair's_order": {"agree": 1, "disagree": 0}, "mean_difference": 0.07, "mean_absolute_difference_as_percent_of_the_mean_size": 2.6, "mean_absolute_difference_in_changes_between_members_as_percent_of_their_mean_size": 37.2}}}]}